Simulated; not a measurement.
{"formula": "C20H20O6", "space_group": "P-1", "property": "effective masses", "method": {"name": "r²SCAN+rVV10 without spin–orbit coupling or phonons, as the bare bands' conductivity masses, averaged over each edge's carriers at 300 K", "program": "The DFT code and BoltzTraP2 26.3.1"}, "notes": ["A carrier's mass is the harmonic mean over directions.", "The distance to the next band is the least at one k-point, among the states within 0.1 eV of the edge.", "Coordinates of k are in the reciprocal axes of the conventional cell.", "The remaining notes are on the crystal's structure and ground state.", "In a crystal of molecules, the gap in r²SCAN+rVV10 was typically 35 to 45% narrower than by G₀W₀ in our tests."], "caution": "Some of these results are doubtful; see the notes after them.", "values": {"electron_mass_mₑ": 4.7, "electron_masses_by_direction_mₑ": {"at 6° from [1−10]": 2.3, "at 12° from [10−1]": 8.9, "at 13° from [111]": 12}, "electron_density_of_states_mass_mₑ": 4.8, "effective_density_of_conduction_states_at_300_K_per_cm3": 2.6e+20, "conduction_bottom_at": "zone-boundary point k = (0, 0, 0.5)", "distance_to_the_next_conduction_band_eV": 0.11, "hole_mass_mₑ": 9.7, "hole_masses_by_direction_mₑ": {"at 15° from [1−11]": 6.7, "at 13° from a": 7.6, "at 21° from the normal to the ac plane": 36}, "hole_density_of_states_mass_mₑ": 10, "effective_density_of_valence_states_at_300_K_per_cm3": 8.1e+20, "valence_top_at": "near k = (0.02, 0.4, −0.25)", "distance_to_the_next_valence_band_eV": 0.0}, "structure": {"cell": {"a": 5.3, "b": 8.07, "c": 10.21, "alpha": 91.39, "beta": 85.4, "gamma": 72.64}, "sites": [["C", "2i", 0.0249, 0.2011, 0.2542], ["C", "2i", 0.0151, 0.7052, 0.8581], ["C", "2i", 0.0681, 0.0256, 0.597], ["C", "2i", 0.0996, 0.9269, 0.7199], ["C", "2i", 0.1831, 0.7371, 0.9477], ["C", "2i", 0.2028, 0.9258, 0.461], ["C", "2i", 0.2645, 0.9573, 0.8113], ["C", "2i", 0.3083, 0.8639, 0.9242], ["C", "2i", 0.3335, 0.7363, 0.473], ["C", "2i", 0.3923, 0.6626, 0.1444], ["H", "2i", 0.0805, 0.3941, 0.1218], ["H", "2i", 0.1335, 0.1406, 0.6087], ["H", "2i", 0.1544, 0.2292, 0.3228], ["H", "2i", 0.3171, 0.7927, 0.1929], ["H", "2i", 0.3464, 0.9847, 0.4156], ["H", "2i", 0.3608, 0.0573, 0.7943], ["H", "2i", 0.3411, 0.4285, 0.4863], ["H", "2i", 0.4016, 0.5647, 0.2167], ["H", "2i", 0.4382, 0.8904, 0.9928], ["H", "2i", 0.4098, 0.3565, 0.9053], ["O", "2i", 0.2133, 0.6383, 0.0546], ["O", "2i", 0.2173, 0.6263, 0.462], ["O", "2i", 0.4187, 0.2995, 0.4992]], "relaxed_in": "r²SCAN+rVV10", "starting_structure": "a measured one from the Crystallography Open Database"}, "ground_state": {"method": "r²SCAN+rVV10", "program": "dft", "energy_above_hull_meV_per_atom": 201, "magnetic_order": "none"}, "notes_on_the_results": {"notes": ["HSE06 puts the valence top at zone-boundary point k = (0, 0.5, 0), so the holes' masses may differ from these.", "The remaining notes are on the crystal's structure and ground state.", "Its volume ends 5% smaller than in the measured structure from which it began. The calculation leaves out thermal and zero-point expansion."], "on_the_method": {"known_error": "We have no test on crystals of molecules or on bands as narrow as its electrons' and holes', whose masses depend strongly on the functional, and whose real carriers often hop as small polarons."}}, "run_times": {"this_property": ["r²SCAN+rVV10 single point with band energies, 6 runs (46 atoms, 24 k-points): from 4 s (bands at 1 k-point) to 35 s (bands at 320 k-points) on 16 vCPUs (AMD EPYC), summing to 1.9 min.", "BoltzTraP2, band interpolation and Boltzmann transport (46 atoms, 6 bands, 605 irreducible k-points): 5 s on 4 vCPUs (AMD EPYC).", "Together these used 32 vCPU-minutes."]}}